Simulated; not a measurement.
{"formula": "PbLaAgTe3", "space_group": "P2_1/m", "property": "orbital make-up of the electronic states", "method": {"name": "r²SCAN+rVV10, with Löwdin's projections of the states", "program": "our DFT code", "known_error": "In our tests on 61 crystals, our DFT code and VASP agreed within 0.05 eV on a centre and 1 point on a share nine times in ten, but another choice of orbitals often changes a share by 10 to 60% of itself, and typically moves a centre by 0.1 eV, or by 0.3 for an early metal's d and 0.7 for a metal's p."}, "notes": ["Our DFT code projects the states on free atoms' orbitals, made orthogonal by Löwdin's method, and our own script averages over energy, so counts and shares are approximate.", "A shell's centre is the mean energy of the middle 80% of its filled states, over all its element's atoms, and its marks are the means around their 10% and 90% points. Its count includes its share of the bonds, so a formally empty shell has one too.", "The shares of the highest filled and the lowest empty state are means over any states that are degenerate with them. Those within 0.3 eV can differ, since a flatter band nearby can outweigh that state.", "The rest of the states lies in shells that aren't named, such as most elements' outer s, or in no orbital, as between the atoms. Most metals' empty p shells aren't projected on, so their neighbours' counts and shares take in part of that weight.", "The d shell of La is wide enough to take in part of the neighbours' states, so its weight in the filled states can be too high.", "The f shell of La is empty in the free atom, so its count is mixed in from other states, and its weight in the filled states depends much on the projection.", "r²SCAN puts the empty f levels of La too low, so their share of the lowest empty states can be too high.", "These states are calculated without spin–orbit coupling, which would split Pb 6p and Te 5p.", "The remaining notes are on the crystal's structure and ground state.", "r²SCAN+rVV10 puts Cu's and Ag's filled d levels too high, so such a compound's gap is typically 0.6 to 1.1 eV too narrow, and can close.", "With spin–orbit coupling a gap in r²SCAN+rVV10 is usually too narrow, so it needn't be nearer the real one than the gap without."], "structure": {"cell": {"a": 9.228, "b": 4.383, "c": 9.811, "beta": 102.24}, "sites": [["Ag", "2e", 0.0776, 0.25, 0.0776], ["Pb", "2e", 0.6622, 0.25, 0.6602], ["La", "2e", 0.1746, 0.25, 0.738], ["Te", "2e", 0.0887, 0.25, 0.3734], ["Te", "2e", 0.5895, 0.25, 0.3333], ["Te", "2e", 0.7563, 0.25, 0.0044]], "relaxed_in": "r²SCAN+rVV10", "starting_structure": "a calculated one from the Alexandria database"}, "values": {"filled_shells": {"Ag 4d": {"electrons_per_atom": 9.9, "centre_eV": -4.15, "lower_mark_eV": -4.8, "upper_mark_eV": -2.6}, "Pb 6s": {"electrons_per_atom": 1.9, "centre_eV": -7.41, "lower_mark_eV": -10.2, "upper_mark_eV": -1.5}, "Pb 6p": {"electrons_per_atom": 1.8, "centre_eV": null, "lower_mark_eV": null, "upper_mark_eV": -1.4}, "La 5d": {"electrons_per_atom": 1.9, "centre_eV": null, "lower_mark_eV": null, "upper_mark_eV": -0.7}, "La 4f": {"electrons_per_atom": 0.2, "centre_eV": -1.26, "lower_mark_eV": -4.1, "upper_mark_eV": -0.4}, "Te 5s": {"electrons_per_atom": 1.7, "centre_eV": -10.68, "lower_mark_eV": -11.3, "upper_mark_eV": -8.2}, "Te 5p": {"electrons_per_atom": 4.5, "centre_eV": -2.03, "lower_mark_eV": -4.3, "upper_mark_eV": -0.6}}, "shares_within_0.3_eV_of_the_valence_band_top_percent": {"Te 5p": 76, "La 5d": 7, "Ag 4d": 6, "Pb 6s": 5, "La 4f": 3, "Pb 6p": 1, "the rest": 3}, "shares_within_0.3_eV_of_the_conduction_band_bottom_percent": {"La 5d": 56, "Te 5p": 12, "La 4f": 10, "Pb 6p": 9, "Te 5s": 2, "Ag 4d": 1, "the rest": 11}, "shares_of_the_highest_filled_state_percent": {"Te 5p": 74, "Pb 6s": 11, "La 5d": 5, "Ag 4d": 3, "La 4f": 3, "the rest": 3}, "shares_of_the_lowest_empty_state_percent": {"La 5d": 54, "Te 5p": 14, "Pb 6p": 7, "La 4f": 4, "Te 5s": 3, "Ag 4d": 1, "the rest": 17}}, "ground_state": {"method": "r²SCAN+rVV10", "program": "our DFT code", "energy_above_hull_meV_per_atom": 35, "magnetic_order": "none"}, "notes_on_the_results": {"notes": ["Part of Pb 6p lies far down, among the s bands, which pull its lower mark down to −10.3 eV, and can pull its centre too, which comes out at −3.56 eV, so neither is given as a value.", "Part of La 5d lies far down, among the s bands, which pull its lower mark down to −8.8 eV, and can pull its centre too, which comes out at −2.58 eV, so neither is given as a value.", "Energies are from the valence-band top, and states are counted down to −12 eV, or −17 for Pb 6s, Pb 6p, La 5d, Te 5s and Te 5p. A shell may have gaps between its marks, so its centre is a mean and needn't be a level. Weight in a distant band can pull a mark far out, and the centre too."]}, "run_times": {"this_property": ["Our DFT code, r²SCAN+rVV10 single point with density of states (12 atoms, 54 k-points, 468-point k-mesh for the density of states): 64 s on 16 vCPUs (Intel Xeon)."]}}